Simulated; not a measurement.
{"formula": "Cs2TiO2S", "space_group": "Cmcm", "property": "spin–orbit splittings at the band edges", "method": {"name": "r²SCAN with spin–orbit coupling", "program": "dft", "known_error": "In our tests on 11 semiconductors with no atom heavier than tellurium, r²SCAN's split-off energies were typically 5% under the measured ones (in Carrier and Wei, arXiv:cond-mat/0403409), while its gaps are usually too narrow, and its spin splittings have had only one test against measurement (Sakano et al., arXiv:1205.3005)."}, "notes": ["The bands, and so the gap, were made self-consistent with spin–orbit coupling, with no atom moved.", "The crystal has an inversion, which with time reversal keeps every level twofold, so no band's spins are split.", "Coordinates of k are in the reciprocal axes of the conventional cell.", "The remaining notes are on the crystal's structure and ground state.", "The gap in r²SCAN is typically 20 to 30% too narrow, by our tests."], "values": {"r²SCAN_gap_without_the_coupling_eV": 2.96, "r²SCAN_gap_with_the_coupling_eV": 2.95, "valence_top_at": "Γ", "conduction_bottom_at": "zone-boundary point k = (1, 0, 0)", "valence_spin_splitting_meV": 0, "valence_spin_splitting_coefficient_α_eV_Å": 0, "conduction_spin_splitting_meV": 0, "conduction_spin_splitting_coefficient_α_eV_Å": 0}, "structure": {"cell": {"a": 11.357, "b": 8.758, "c": 5.604}, "sites": [["Cs", "8g", 0.1733, 0.1615, 0.25], ["Ti", "4c", 0, 0.557, 0.25], ["O", "8e", 0.3907, 0, 0], ["S", "4c", 0, 0.82, 0.25]], "relaxed_in": "r²SCAN", "starting_structure": "a calculated one, made by putting other elements into a structure from the Materials Project or the Crystallography Open Database and relaxing it with the learned potential PET-OMat"}, "ground_state": {"method": "r²SCAN", "program": "dft", "energy_above_hull_meV_per_atom": 0, "magnetic_order": "none"}, "notes_on_the_results": {"notes": ["Without the coupling, neither edge is a threefold level that lies clear of the other bands, so no split-off energy is given."]}, "run_times": {"this_property": ["r²SCAN+SOC single point with band energies (12 atoms, 36 k-points, with a search for the band edges over many further k-points): 22 s on 16 vCPUs (Intel Xeon)."]}}